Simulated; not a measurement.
{"material": "amorphous B₀.₅Zr₀.₅O₁.₀₇N₀.₄₆ on 4H-SiC", "family": "amorphous insulators on GaN and silicon carbide", "design": {"channel": "4H-SiC", "host": "Zr", "guest": "B", "share": 0.5, "nitrogen": 0.3}, "what": "one periodic stack of amorphous B₀.₅Zr₀.₅O₁.₀₇N₀.₄₆ and 4H-SiC(0001), with two interfaces", "formula": "Zr22B22C120H24N24O53Si120", "method": "Quenched from the melt with the learned potential PET-MAD, and partly relaxed in r²SCAN with the channel's inner planes held. The barriers use this stack's line-up, HSE06 edges for the channel, and dielectric-dependent PBE0 edges for the vibrating glass. The channel is two mirrored halves, whose backs are capped with hydrogen and face each other across a gap.", "check_against_measurements": {"summary": "Barriers for holes were compared with 18 photoemission values from three groups, mostly of simple oxides on GaN. A change of insulator within one group's values was 0.63 eV off, against 1.03 eV for predicting no change, but among the metal oxides alone it was hardly better than predicting no change. Barriers for electrons failed the same check (1.6 eV off, no better than no change), and oxynitrides, the interface's own dipole and the other properties are unchecked.", "properties": {"barrier for holes": {"bar": "missed, with an error in a change of 0.63 eV, where 0.5 was allowed and predicting no change gives 1.03", "least_change_taken_as_resolved": "0.65 eV"}}, "failed": {"barrier for electrons": "an error in a change of 1.63 eV, against a bar of 0.50 and 1.60 for predicting no change"}}, "known_limit": "Against 12 measured cases on GaN and SiC, ten of this method's conduction edges were within about 0.8 eV, as often high as low. MgO's was about 3 eV too low, and that of an oxide of Al and Ti 1.5 eV too high. So a change in the barrier for electrons between insulators was no better than predicting none.", "caveats": ["By our own rule, a cell is partly crystallised if its cations' strongest Bragg peak is over half a perfect crystal's. Glassy ones have 0.15 to 0.4 of it, and some lie between.", "The hybrid's gaps of these glasses can miss those of real films by about 2 eV either way. Silica's is 9.9 eV against a measured 8.9 (Afanas'ev and Stesmans, 2000), and MgO's barriers on GaN are 2.3 eV for holes and 0.1 for electrons, against a measured 1.2 and 2.8 (Supardan and colleagues, 2019)."], "quench_ps": 13.8, "partly_crystallised": false, "strongest_bragg_peak_of_the_cations": 0.192, "barriers_ev": {"electrons": 0.987, "holes": 0.845}, "r2scan_gap_at_one_k_point_ev": 1.591, "largest_force_left_ev_angstrom": 0.149, "structure_from_learned_potential": {"lattice_angstrom": [[9.228, 5.328, 0.0], [-9.228, 5.328, 0.0], [0.0, 0.0, 44.735]], "sites_fractional": [["Si", 0.9983, 0.5052, 0.6111], ["Si", 0.1644, 0.8354, 0.6126], ["Si", 0.9966, 0.0021, 0.6148], ["Si", 0.1696, 0.3513, 0.6146], ["Si", 0.3371, 0.6717, 0.6101], ["Si", 0.3343, 0.1691, 0.6153], ["Si", 0.5007, 0.5033, 0.6123], ["Si", 0.6666, 0.8384, 0.6124], ["Si", 0.4991, 0.003, 0.6123], ["Si", 0.6685, 0.3361, 0.6139], ["Si", 0.8318, 0.6693, 0.6117], ["Si", 0.836, 0.171, 0.6121], ["C", 0.1679, 0.6709, 0.5982], ["C", 0.3315, 0.0029, 0.5994], ["C", 0.1665, 0.1744, 0.6022], ["C", 0.3359, 0.5051, 0.5975], ["C", 0.5017, 0.8386, 0.5982], ["C", 0.5007, 0.3342, 0.5997], ["C", 0.6661, 0.671, 0.5985], ["C", 0.8337, 0.0027, 0.5987], ["C", 0.6672, 0.1698, 0.5992], ["C", 0.8308, 0.502, 0.5983], ["C", 0.9997, 0.8375, 0.5989], ["C", 0.0009, 0.3393, 0.5986], ["Si", 0.1667, 0.6675, 0.556], ["Si", 0.3327, 0.0008, 0.5567], ["Si", 0.1666, 0.1683, 0.5578], ["Si", 0.3334, 0.5001, 0.5559], ["Si", 0.5006, 0.8343, 0.5559], ["Si", 0.4999, 0.3329, 0.5569], ["Si", 0.6664, 0.6674, 0.5563], ["Si", 0.8337, 0.0002, 0.5564], ["Si", 0.6667, 0.1675, 0.5566], ["Si", 0.8323, 0.4998, 0.5562], ["Si", 0.0, 0.8345, 0.5565], ["Si", 0.0005, 0.3342, 0.5563], ["C", 0.1667, 0.5, 0.5424], ["C", 0.3333, 0.8333, 0.5424], ["C", 0.1667, 1.0, 0.5424], ["C", 0.3333, 0.3333, 0.5424], ["C", 0.5, 0.6667, 0.5424], ["C", 0.5, 0.1667, 0.5424], ["C", 0.6667, 0.5, 0.5424], ["C", 0.8333, 0.8333, 0.5424], ["C", 0.6667, 1.0, 0.5424], ["C", 0.8333, 0.3333, 0.5424], ["C", 0.0, 0.6667, 0.5424], ["C", 0.0, 0.1667, 0.5424], ["Si", 0.1667, 0.5, 0.5], ["Si", 0.3333, 0.8333, 0.5], ["Si", 0.1667, 1.0, 0.5], ["Si", 0.3333, 0.3333, 0.5], ["Si", 0.5, 0.6667, 0.5], ["Si", 0.5, 0.1667, 0.5], ["Si", 0.6667, 0.5, 0.5], ["Si", 0.8333, 0.8333, 0.5], ["Si", 0.6667, 1.0, 0.5], ["Si", 0.8333, 0.3333, 0.5], ["Si", 0.0, 0.6667, 0.5], ["Si", 0.0, 0.1667, 0.5], ["C", 0.1667, 0.6667, 0.4859], ["C", 0.3333, 0.0, 0.4859], ["C", 0.1667, 0.1667, 0.4859], ["C", 0.3333, 0.5, 0.4859], ["C", 0.5, 0.8333, 0.4859], ["C", 0.5, 0.3333, 0.4859], ["C", 0.6667, 0.6667, 0.4859], ["C", 0.8333, 0.0, 0.4859], ["C", 0.6667, 0.1667, 0.4859], ["C", 0.8333, 0.5, 0.4859], ["C", 0.0, 0.8333, 0.4859], ["C", 0.0, 0.3333, 0.4859], ["Si", 0.1667, 0.6667, 0.4437], ["Si", 0.3333, 0.0, 0.4437], ["Si", 0.1667, 0.1667, 0.4437], ["Si", 0.3333, 0.5, 0.4437], ["Si", 0.5, 0.8333, 0.4437], ["Si", 0.5, 0.3333, 0.4437], ["Si", 0.6667, 0.6667, 0.4437], ["Si", 0.8333, 0.0, 0.4437], ["Si", 0.6667, 0.1667, 0.4437], ["Si", 0.8333, 0.5, 0.4437], ["Si", 0.0, 0.8333, 0.4437], ["Si", 0.0, 0.3333, 0.4437], ["C", 1.0, 0.5, 0.4298], ["C", 0.1667, 0.8333, 0.4298], ["C", 0.0, 0.0, 0.4298], ["C", 0.1667, 0.3333, 0.4298], ["C", 0.3333, 0.6667, 0.4298], ["C", 0.3333, 0.1667, 0.4298], ["C", 0.5, 0.5, 0.4298], ["C", 0.6667, 0.8333, 0.4298], ["C", 0.5, 1.0, 0.4298], ["C", 0.6667, 0.3333, 0.4298], ["C", 0.8333, 0.6667, 0.4298], ["C", 0.8333, 0.1667, 0.4298], ["Si", 1.0, 0.5, 0.3875], ["Si", 0.1667, 0.8333, 0.3875], ["Si", 0.0, 0.0, 0.3875], ["Si", 0.1667, 0.3333, 0.3875], ["Si", 0.3333, 0.6667, 0.3875], ["Si", 0.3333, 0.1667, 0.3875], ["Si", 0.5, 0.5, 0.3875], ["Si", 0.6667, 0.8333, 0.3875], ["Si", 0.5, 1.0, 0.3875], ["Si", 0.6667, 0.3333, 0.3875], ["Si", 0.8333, 0.6667, 0.3875], ["Si", 0.8333, 0.1667, 0.3875], ["C", 0.1667, 0.6667, 0.3734], ["C", 0.3333, 0.0, 0.3734], ["C", 0.1667, 0.1667, 0.3734], ["C", 0.3333, 0.5, 0.3734], ["C", 0.5, 0.8333, 0.3734], ["C", 0.5, 0.3333, 0.3734], ["C", 0.6667, 0.6667, 0.3734], ["C", 0.8333, 0.0, 0.3734], ["C", 0.6667, 0.1667, 0.3734], ["C", 0.8333, 0.5, 0.3734], ["C", 0.0, 0.8333, 0.3734], ["C", 0.0, 0.3333, 0.3734], ["H", 0.1667, 0.6667, 0.3494], ["H", 0.3333, 0.0, 0.3494], ["H", 0.1667, 0.1667, 0.3494], ["H", 0.3333, 0.5, 0.3494], ["H", 0.5, 0.8333, 0.3494], ["H", 0.5, 0.3333, 0.3494], ["H", 0.6667, 0.6667, 0.3494], ["H", 0.8333, 0.0, 0.3494], ["H", 0.6667, 0.1667, 0.3494], ["H", 0.8333, 0.5, 0.3494], ["H", 0.0, 0.8333, 0.3494], ["H", 0.0, 0.3333, 0.3494], ["Si", 0.0106, 0.5024, 0.9997], ["Si", 0.1617, 0.8287, 0.9998], ["Si", 0.9981, 0.9966, 0.0077], ["Si", 0.1703, 0.3305, 0.9987], ["Si", 0.3328, 0.6698, 0.0003], ["Si", 0.3399, 0.1608, 0.0005], ["Si", 0.4972, 0.5031, 0.0011], ["Si", 0.6742, 0.8322, 0.9989], ["Si", 0.494, 0.9924, 0.9999], ["Si", 0.67, 0.3323, 0.0012], ["Si", 0.8245, 0.6529, 0.9974], ["Si", 0.8335, 0.1616, 0.9993], ["C", 0.1678, 0.6683, 0.0153], ["C", 0.3297, 0.9941, 0.0149], ["C", 0.17, 0.1629, 0.0132], ["C", 0.3292, 0.4996, 0.0143], ["C", 0.5044, 0.8317, 0.0132], ["C", 0.5, 0.3333, 0.0139], ["C", 0.6676, 0.6644, 0.014], ["C", 0.8333, 0.9988, 0.0157], ["C", 0.6647, 0.162, 0.013], ["C", 0.839, 0.4978, 0.0139], ["C", 0.9926, 0.8258, 0.013], ["C", 0.0018, 0.3305, 0.0124], ["Si", 0.1671, 0.6671, 0.0567], ["Si", 0.3329, 0.9988, 0.0566], ["Si", 0.168, 0.1668, 0.0568], ["Si", 0.3322, 0.5004, 0.0563], ["Si", 0.5008, 0.8328, 0.0558], ["Si", 0.5001, 0.3334, 0.0563], ["Si", 0.6669, 0.6663, 0.0561], ["Si", 0.8324, 0.9996, 0.0575], ["Si", 0.6664, 0.1659, 0.0558], ["Si", 0.8346, 0.4999, 0.0561], ["Si", 0.9979, 0.8308, 0.0567], ["Si", 0.0003, 0.3334, 0.0556], ["C", 0.1667, 0.5, 0.0702], ["C", 0.3333, 0.8333, 0.0702], ["C", 0.1667, 1.0, 0.0702], ["C", 0.3333, 0.3333, 0.0702], ["C", 0.5, 0.6667, 0.0702], ["C", 0.5, 0.1667, 0.0702], ["C", 0.6667, 0.5, 0.0702], ["C", 0.8333, 0.8333, 0.0702], ["C", 0.6667, 1.0, 0.0702], ["C", 0.8333, 0.3333, 0.0702], ["C", 0.0, 0.6667, 0.0702], ["C", 0.0, 0.1667, 0.0702], ["Si", 0.1667, 0.5, 0.1126], ["Si", 0.3333, 0.8333, 0.1126], ["Si", 0.1667, 1.0, 0.1126], ["Si", 0.3333, 0.3333, 0.1126], ["Si", 0.5, 0.6667, 0.1126], ["Si", 0.5, 0.1667, 0.1126], ["Si", 0.6667, 0.5, 0.1126], ["Si", 0.8333, 0.8333, 0.1126], ["Si", 0.6667, 1.0, 0.1126], ["Si", 0.8333, 0.3333, 0.1126], ["Si", 0.0, 0.6667, 0.1126], ["Si", 0.0, 0.1667, 0.1126], ["C", 0.1667, 0.6667, 0.1267], ["C", 0.3333, 0.0, 0.1267], ["C", 0.1667, 0.1667, 0.1267], ["C", 0.3333, 0.5, 0.1267], ["C", 0.5, 0.8333, 0.1267], ["C", 0.5, 0.3333, 0.1267], ["C", 0.6667, 0.6667, 0.1267], ["C", 0.8333, 0.0, 0.1267], ["C", 0.6667, 0.1667, 0.1267], ["C", 0.8333, 0.5, 0.1267], ["C", 0.0, 0.8333, 0.1267], ["C", 0.0, 0.3333, 0.1267], ["Si", 0.1667, 0.6667, 0.1689], ["Si", 0.3333, 0.0, 0.1689], ["Si", 0.1667, 0.1667, 0.1689], ["Si", 0.3333, 0.5, 0.1689], ["Si", 0.5, 0.8333, 0.1689], ["Si", 0.5, 0.3333, 0.1689], ["Si", 0.6667, 0.6667, 0.1689], ["Si", 0.8333, 0.0, 0.1689], ["Si", 0.6667, 0.1667, 0.1689], ["Si", 0.8333, 0.5, 0.1689], ["Si", 0.0, 0.8333, 0.1689], ["Si", 0.0, 0.3333, 0.1689], ["C", 1.0, 0.5, 0.1828], ["C", 0.1667, 0.8333, 0.1828], ["C", 0.0, 0.0, 0.1828], ["C", 0.1667, 0.3333, 0.1828], ["C", 0.3333, 0.6667, 0.1828], ["C", 0.3333, 0.1667, 0.1828], ["C", 0.5, 0.5, 0.1828], ["C", 0.6667, 0.8333, 0.1828], ["C", 0.5, 1.0, 0.1828], ["C", 0.6667, 0.3333, 0.1828], ["C", 0.8333, 0.6667, 0.1828], ["C", 0.8333, 0.1667, 0.1828], ["Si", 1.0, 0.5, 0.2251], ["Si", 0.1667, 0.8333, 0.2251], ["Si", 0.0, 0.0, 0.2251], ["Si", 0.1667, 0.3333, 0.2251], ["Si", 0.3333, 0.6667, 0.2251], ["Si", 0.3333, 0.1667, 0.2251], ["Si", 0.5, 0.5, 0.2251], ["Si", 0.6667, 0.8333, 0.2251], ["Si", 0.5, 1.0, 0.2251], ["Si", 0.6667, 0.3333, 0.2251], ["Si", 0.8333, 0.6667, 0.2251], ["Si", 0.8333, 0.1667, 0.2251], ["C", 0.1667, 0.6667, 0.2392], ["C", 0.3333, 0.0, 0.2392], ["C", 0.1667, 0.1667, 0.2392], ["C", 0.3333, 0.5, 0.2392], ["C", 0.5, 0.8333, 0.2392], ["C", 0.5, 0.3333, 0.2392], ["C", 0.6667, 0.6667, 0.2392], ["C", 0.8333, 0.0, 0.2392], ["C", 0.6667, 0.1667, 0.2392], ["C", 0.8333, 0.5, 0.2392], ["C", 0.0, 0.8333, 0.2392], ["C", 0.0, 0.3333, 0.2392], ["H", 0.1667, 0.6667, 0.2632], ["H", 0.3333, 0.0, 0.2632], ["H", 0.1667, 0.1667, 0.2632], ["H", 0.3333, 0.5, 0.2632], ["H", 0.5, 0.8333, 0.2632], ["H", 0.5, 0.3333, 0.2632], ["H", 0.6667, 0.6667, 0.2632], ["H", 0.8333, 0.0, 0.2632], ["H", 0.6667, 0.1667, 0.2632], ["H", 0.8333, 0.5, 0.2632], ["H", 0.0, 0.8333, 0.2632], ["H", 0.0, 0.3333, 0.2632], ["O", 0.8521, 0.1753, 0.6481], ["Zr", 0.3418, 0.9586, 0.745], ["O", 0.924, 0.2931, 0.711], ["B", 0.2329, 0.5468, 0.6635], ["N", 0.8391, 0.1249, 0.9627], ["N", 0.0593, 0.4746, 0.8246], ["Zr", 0.4945, 0.8487, 0.684], ["B", 0.3999, 0.0566, 0.9474], ["N", 0.9883, 0.1057, 0.7544], ["B", 0.7546, 0.433, 0.6736], ["Zr", 0.906, 0.1326, 0.6866], ["N", 0.8033, 0.6113, 0.9594], ["B", 0.8821, 0.3912, 0.903], ["B", 0.241, 0.0389, 0.8197], ["N", 0.3239, 0.692, 0.9618], ["O", 0.5378, 0.1526, 0.7326], ["O", 0.8073, 0.5879, 0.851], ["B", 0.4269, 0.8362, 0.9467], ["Zr", 0.4001, 0.9091, 0.8115], ["Zr", 0.5112, 0.5232, 0.7298], ["N", 0.3372, 0.1643, 0.6549], ["O", 0.4464, 0.8287, 0.7299], ["O", 0.4887, 0.8298, 0.9213], ["B", 0.1838, 0.6141, 0.9469], ["O", 0.989, 0.8579, 0.9124], ["B", 0.6151, 0.1478, 0.8619], ["O", 0.3183, 0.7565, 0.8412], ["N", 0.8322, 0.5099, 0.6975], ["O", 0.6631, 0.8416, 0.65], ["Zr", 0.0053, 0.0207, 0.8889], ["O", 0.4324, 0.3539, 0.8771], ["Zr", 0.1685, 0.9996, 0.6832], ["O", 0.3601, 0.1503, 0.9634], ["B", 0.3888, 0.3796, 0.7913], ["O", 0.7262, 0.1242, 0.8604], ["O", 0.8246, 0.6657, 0.6482], ["O", 0.2008, 0.596, 0.6894], ["O", 0.3412, 0.6732, 0.6477], ["O", 0.9973, 0.5222, 0.6475], ["O", 0.9663, 0.4044, 0.8791], ["O", 0.3615, 0.5149, 0.9165], ["O", 0.1277, 0.1703, 0.6958], ["O", 0.9809, 0.8132, 0.6951], ["O", 0.2065, 0.1613, 0.906], ["O", 0.8095, 0.3289, 0.8097], ["Zr", 0.3415, 0.3425, 0.9322], ["Zr", 0.2773, 0.3327, 0.8431], ["B", 0.6263, 0.1481, 0.7547], ["N", 0.3125, 0.7571, 0.775], ["Zr", 0.1905, 0.5209, 0.7862], ["N", 0.7059, 0.8457, 0.9611], ["Zr", 0.381, 0.1424, 0.8796], ["O", 0.0529, 0.5248, 0.963], ["B", 0.968, 0.6308, 0.7676], ["O", 0.6709, 0.3422, 0.9649], ["N", 0.4556, 0.9728, 0.962], ["O", 0.4343, 0.6281, 0.7593], ["O", 0.5863, 0.428, 0.9271], ["O", 0.0513, 0.1889, 0.8572], ["O", 0.1511, 0.8273, 0.6498], ["N", 0.9049, 0.9172, 0.7916], ["B", 0.915, 0.8817, 0.82], ["Zr", 0.556, 0.682, 0.928], ["O", 0.0501, 0.7161, 0.8675], ["O", 0.9813, 0.9886, 0.6518], ["Zr", 0.9575, 0.8999, 0.7419], ["O", 0.3019, 0.4172, 0.7168], ["N", 0.3346, 0.9528, 0.6975], ["O", 0.4948, 0.4996, 0.6486], ["O", 0.8435, 0.4964, 0.9081], ["B", 0.8203, 0.2295, 0.789], ["O", 0.8428, 0.283, 0.923], ["Zr", 0.3349, 0.3463, 0.6748], ["O", 0.7471, 0.6491, 0.7272], ["Zr", 0.053, 0.6578, 0.6808], ["N", 0.9495, 0.5924, 0.7952], ["N", 0.1821, 0.0232, 0.7361], ["O", 0.4899, 0.5184, 0.9653], ["Zr", 0.6587, 0.4872, 0.8818], ["N", 0.266, 0.9796, 0.7961], ["O", 0.5563, 0.6897, 0.6982], ["B", 0.914, 0.3127, 0.7406], ["N", 0.8707, 0.1412, 0.8008], ["O", 0.5012, 0.3576, 0.7021], ["O", 0.0399, 0.4083, 0.7562], ["O", 0.6643, 0.6693, 0.8943], ["N", 0.8607, 0.0452, 0.9178], ["Zr", 0.1981, 0.2288, 0.7438], ["N", 0.1867, 0.4025, 0.6528], ["B", 0.9189, 0.0589, 0.783], ["Zr", 0.7626, 0.7643, 0.679], ["O", 0.3801, 0.0476, 0.9178], ["O", 0.4947, 0.9962, 0.6488], ["O", 0.1321, 0.8166, 0.964], ["O", 0.158, 0.6398, 0.9179], ["O", 0.6158, 0.2612, 0.8771], ["O", 0.8371, 0.9358, 0.7078], ["B", 0.8471, 0.6037, 0.7218], ["N", 0.2408, 0.3556, 0.7933], ["O", 0.6513, 0.0454, 0.6933], ["O", 0.4632, 0.4012, 0.8169], ["O", 0.5429, 0.0476, 0.7766], ["N", 0.9815, 0.6748, 0.739], ["B", 0.9333, 0.7172, 0.8552], ["N", 0.2347, 0.0989, 0.8454], ["O", 0.4318, 0.3609, 0.7631], ["N", 0.7801, 0.2366, 0.758], ["O", 0.4801, 0.054, 0.8497], ["N", 0.9328, 0.8544, 0.8482], ["N", 0.6752, 0.3336, 0.6534], ["B", 0.4051, 0.7377, 0.7541], ["Zr", 0.5185, 0.1521, 0.6843], ["B", 0.857, 0.1693, 0.9316], ["O", 0.1915, 0.3175, 0.9632], ["B", 0.936, 0.4722, 0.8102], ["O", 0.2675, 0.4906, 0.8609], ["Zr", 0.9909, 0.6969, 0.9303], ["B", 0.7974, 0.9846, 0.9481], ["Zr", 0.9201, 0.2532, 0.8431], ["Zr", 0.1663, 0.6051, 0.8667], ["B", 0.69, 0.4637, 0.9497]]}, "structure_after_r2scan": {"lattice_angstrom": [[9.228, 5.328, 0.0], [-9.228, 5.328, 0.0], [0.0, 0.0, 44.735]], "sites_fractional": [["Si", 0.9981, 0.5036, 0.6112], ["Si", 0.1641, 0.8329, 0.6125], ["Si", 0.9965, 0.9996, 0.6146], ["Si", 0.1694, 0.3496, 0.6142], ["Si", 0.3373, 0.67, 0.6098], ["Si", 0.3337, 0.1665, 0.615], ["Si", 0.5005, 0.5011, 0.6119], ["Si", 0.6667, 0.8364, 0.6122], ["Si", 0.4996, 0.0012, 0.6125], ["Si", 0.6681, 0.334, 0.6137], ["Si", 0.8313, 0.6674, 0.6113], ["Si", 0.8365, 0.1692, 0.6123], ["C", 0.168, 0.6689, 0.5981], ["C", 0.3318, 0.0005, 0.5992], ["C", 0.1663, 0.1724, 0.6019], ["C", 0.3363, 0.5039, 0.5971], ["C", 0.5018, 0.8371, 0.5981], ["C", 0.5003, 0.3324, 0.5993], ["C", 0.6658, 0.6693, 0.5982], ["C", 0.8336, 0.0012, 0.5986], ["C", 0.6676, 0.1679, 0.5992], ["C", 0.831, 0.5007, 0.5981], ["C", 0.9997, 0.8355, 0.5986], ["C", 0.0002, 0.3377, 0.5984], ["Si", 0.1667, 0.6671, 0.556], ["Si", 0.3328, 0.0003, 0.5568], ["Si", 0.1666, 0.168, 0.5578], ["Si", 0.3336, 0.5, 0.5558], ["Si", 0.5007, 0.8341, 0.556], ["Si", 0.4999, 0.3325, 0.5569], ["Si", 0.6663, 0.6671, 0.5562], ["Si", 0.8335, 0.9999, 0.5565], ["Si", 0.6668, 0.167, 0.5567], ["Si", 0.8323, 0.4995, 0.5562], ["Si", 0.0, 0.8341, 0.5565], ["Si", 0.0003, 0.3339, 0.5564], ["C", 0.1667, 0.5, 0.5424], ["C", 0.3333, 0.8333, 0.5424], ["C", 0.1667, 1.0, 0.5424], ["C", 0.3333, 0.3333, 0.5424], ["C", 0.5, 0.6667, 0.5424], ["C", 0.5, 0.1667, 0.5424], ["C", 0.6667, 0.5, 0.5424], ["C", 0.8333, 0.8333, 0.5424], ["C", 0.6667, 1.0, 0.5424], ["C", 0.8333, 0.3333, 0.5424], ["C", 0.0, 0.6667, 0.5424], ["C", 0.0, 0.1667, 0.5424], ["Si", 0.1667, 0.5, 0.5], ["Si", 0.3333, 0.8333, 0.5], ["Si", 0.1667, 1.0, 0.5], ["Si", 0.3333, 0.3333, 0.5], ["Si", 0.5, 0.6667, 0.5], ["Si", 0.5, 0.1667, 0.5], ["Si", 0.6667, 0.5, 0.5], ["Si", 0.8333, 0.8333, 0.5], ["Si", 0.6667, 1.0, 0.5], ["Si", 0.8333, 0.3333, 0.5], ["Si", 0.0, 0.6667, 0.5], ["Si", 0.0, 0.1667, 0.5], ["C", 0.1667, 0.6667, 0.4859], ["C", 0.3333, 0.0, 0.4859], ["C", 0.1667, 0.1667, 0.4859], ["C", 0.3333, 0.5, 0.4859], ["C", 0.5, 0.8333, 0.4859], ["C", 0.5, 0.3333, 0.4859], ["C", 0.6667, 0.6667, 0.4859], ["C", 0.8333, 0.0, 0.4859], ["C", 0.6667, 0.1667, 0.4859], ["C", 0.8333, 0.5, 0.4859], ["C", 0.0, 0.8333, 0.4859], ["C", 0.0, 0.3333, 0.4859], ["Si", 0.1667, 0.6667, 0.4437], ["Si", 0.3333, 0.0, 0.4437], ["Si", 0.1667, 0.1667, 0.4437], ["Si", 0.3333, 0.5, 0.4437], ["Si", 0.5, 0.8333, 0.4437], ["Si", 0.5, 0.3333, 0.4437], ["Si", 0.6667, 0.6667, 0.4437], ["Si", 0.8333, 0.0, 0.4437], ["Si", 0.6667, 0.1667, 0.4437], ["Si", 0.8333, 0.5, 0.4437], ["Si", 0.0, 0.8333, 0.4437], ["Si", 0.0, 0.3333, 0.4437], ["C", 1.0, 0.5, 0.4298], ["C", 0.1667, 0.8333, 0.4298], ["C", 0.0, 0.0, 0.4298], ["C", 0.1667, 0.3333, 0.4298], ["C", 0.3333, 0.6667, 0.4298], ["C", 0.3333, 0.1667, 0.4298], ["C", 0.5, 0.5, 0.4298], ["C", 0.6667, 0.8333, 0.4298], ["C", 0.5, 1.0, 0.4298], ["C", 0.6667, 0.3333, 0.4298], ["C", 0.8333, 0.6667, 0.4298], ["C", 0.8333, 0.1667, 0.4298], ["Si", 1.0, 0.5, 0.3875], ["Si", 0.1667, 0.8333, 0.3875], ["Si", 0.0, 0.0, 0.3875], ["Si", 0.1667, 0.3333, 0.3875], ["Si", 0.3333, 0.6667, 0.3875], ["Si", 0.3333, 0.1667, 0.3875], ["Si", 0.5, 0.5, 0.3875], ["Si", 0.6667, 0.8333, 0.3875], ["Si", 0.5, 1.0, 0.3875], ["Si", 0.6667, 0.3333, 0.3875], ["Si", 0.8333, 0.6667, 0.3875], ["Si", 0.8333, 0.1667, 0.3875], ["C", 0.1667, 0.6667, 0.3734], ["C", 0.3333, 0.0, 0.3734], ["C", 0.1667, 0.1667, 0.3734], ["C", 0.3333, 0.5, 0.3734], ["C", 0.5, 0.8333, 0.3734], ["C", 0.5, 0.3333, 0.3734], ["C", 0.6667, 0.6667, 0.3734], ["C", 0.8333, 0.0, 0.3734], ["C", 0.6667, 0.1667, 0.3734], ["C", 0.8333, 0.5, 0.3734], ["C", 0.0, 0.8333, 0.3734], ["C", 0.0, 0.3333, 0.3734], ["H", 0.1667, 0.6667, 0.3494], ["H", 0.3333, 0.0, 0.3494], ["H", 0.1667, 0.1667, 0.3494], ["H", 0.3333, 0.5, 0.3494], ["H", 0.5, 0.8333, 0.3494], ["H", 0.5, 0.3333, 0.3494], ["H", 0.6667, 0.6667, 0.3494], ["H", 0.8333, 0.0, 0.3494], ["H", 0.6667, 0.1667, 0.3494], ["H", 0.8333, 0.5, 0.3494], ["H", 0.0, 0.8333, 0.3494], ["H", 0.0, 0.3333, 0.3494], ["Si", 0.0104, 0.5024, 0.9996], ["Si", 0.1618, 0.8296, 0.9999], ["Si", 0.998, 0.9965, 0.0072], ["Si", 0.1702, 0.3298, 0.9981], ["Si", 0.3326, 0.6692, 1.0], ["Si", 0.3398, 0.1609, 0.0002], ["Si", 0.4969, 0.5029, 0.0002], ["Si", 0.6736, 0.8318, 0.9986], ["Si", 0.4939, 0.9927, 0.9997], ["Si", 0.6701, 0.3317, 0.0009], ["Si", 0.8232, 0.6516, 0.9973], ["Si", 0.8337, 0.1616, 0.9989], ["C", 0.1679, 0.6683, 0.0151], ["C", 0.33, 0.9946, 0.0149], ["C", 0.17, 0.1627, 0.0131], ["C", 0.3293, 0.4989, 0.014], ["C", 0.504, 0.8316, 0.0132], ["C", 0.5004, 0.3337, 0.0135], ["C", 0.6666, 0.6638, 0.0139], ["C", 0.8333, 0.9986, 0.0155], ["C", 0.6649, 0.1619, 0.0129], ["C", 0.8389, 0.4971, 0.0139], ["C", 0.992, 0.8256, 0.013], ["C", 0.0021, 0.3305, 0.0121], ["Si", 0.1671, 0.6671, 0.0565], ["Si", 0.3328, 0.9988, 0.0565], ["Si", 0.1678, 0.1666, 0.0567], ["Si", 0.3321, 0.5003, 0.056], ["Si", 0.5007, 0.8326, 0.0557], ["Si", 0.5001, 0.3336, 0.056], ["Si", 0.6666, 0.666, 0.0558], ["Si", 0.8323, 0.9993, 0.0572], ["Si", 0.6663, 0.1658, 0.0557], ["Si", 0.8346, 0.4997, 0.0559], ["Si", 0.9976, 0.8308, 0.0565], ["Si", 0.0004, 0.3334, 0.0554], ["C", 0.1667, 0.5, 0.0702], ["C", 0.3333, 0.8333, 0.0702], ["C", 0.1667, 1.0, 0.0702], ["C", 0.3333, 0.3333, 0.0702], ["C", 0.5, 0.6667, 0.0702], ["C", 0.5, 0.1667, 0.0702], ["C", 0.6667, 0.5, 0.0702], ["C", 0.8333, 0.8333, 0.0702], ["C", 0.6667, 1.0, 0.0702], ["C", 0.8333, 0.3333, 0.0702], ["C", 0.0, 0.6667, 0.0702], ["C", 0.0, 0.1667, 0.0702], ["Si", 0.1667, 0.5, 0.1126], ["Si", 0.3333, 0.8333, 0.1126], ["Si", 0.1667, 1.0, 0.1126], ["Si", 0.3333, 0.3333, 0.1126], ["Si", 0.5, 0.6667, 0.1126], ["Si", 0.5, 0.1667, 0.1126], ["Si", 0.6667, 0.5, 0.1126], ["Si", 0.8333, 0.8333, 0.1126], ["Si", 0.6667, 1.0, 0.1126], ["Si", 0.8333, 0.3333, 0.1126], ["Si", 0.0, 0.6667, 0.1126], ["Si", 0.0, 0.1667, 0.1126], ["C", 0.1667, 0.6667, 0.1267], ["C", 0.3333, 0.0, 0.1267], ["C", 0.1667, 0.1667, 0.1267], ["C", 0.3333, 0.5, 0.1267], ["C", 0.5, 0.8333, 0.1267], ["C", 0.5, 0.3333, 0.1267], ["C", 0.6667, 0.6667, 0.1267], ["C", 0.8333, 0.0, 0.1267], ["C", 0.6667, 0.1667, 0.1267], ["C", 0.8333, 0.5, 0.1267], ["C", 0.0, 0.8333, 0.1267], ["C", 0.0, 0.3333, 0.1267], ["Si", 0.1667, 0.6667, 0.1689], ["Si", 0.3333, 0.0, 0.1689], ["Si", 0.1667, 0.1667, 0.1689], ["Si", 0.3333, 0.5, 0.1689], ["Si", 0.5, 0.8333, 0.1689], ["Si", 0.5, 0.3333, 0.1689], ["Si", 0.6667, 0.6667, 0.1689], ["Si", 0.8333, 0.0, 0.1689], ["Si", 0.6667, 0.1667, 0.1689], ["Si", 0.8333, 0.5, 0.1689], ["Si", 0.0, 0.8333, 0.1689], ["Si", 0.0, 0.3333, 0.1689], ["C", 1.0, 0.5, 0.1828], ["C", 0.1667, 0.8333, 0.1828], ["C", 0.0, 0.0, 0.1828], ["C", 0.1667, 0.3333, 0.1828], ["C", 0.3333, 0.6667, 0.1828], ["C", 0.3333, 0.1667, 0.1828], ["C", 0.5, 0.5, 0.1828], ["C", 0.6667, 0.8333, 0.1828], ["C", 0.5, 1.0, 0.1828], ["C", 0.6667, 0.3333, 0.1828], ["C", 0.8333, 0.6667, 0.1828], ["C", 0.8333, 0.1667, 0.1828], ["Si", 1.0, 0.5, 0.2251], ["Si", 0.1667, 0.8333, 0.2251], ["Si", 0.0, 0.0, 0.2251], ["Si", 0.1667, 0.3333, 0.2251], ["Si", 0.3333, 0.6667, 0.2251], ["Si", 0.3333, 0.1667, 0.2251], ["Si", 0.5, 0.5, 0.2251], ["Si", 0.6667, 0.8333, 0.2251], ["Si", 0.5, 1.0, 0.2251], ["Si", 0.6667, 0.3333, 0.2251], ["Si", 0.8333, 0.6667, 0.2251], ["Si", 0.8333, 0.1667, 0.2251], ["C", 0.1667, 0.6667, 0.2392], ["C", 0.3333, 0.0, 0.2392], ["C", 0.1667, 0.1667, 0.2392], ["C", 0.3333, 0.5, 0.2392], ["C", 0.5, 0.8333, 0.2392], ["C", 0.5, 0.3333, 0.2392], ["C", 0.6667, 0.6667, 0.2392], ["C", 0.8333, 0.0, 0.2392], ["C", 0.6667, 0.1667, 0.2392], ["C", 0.8333, 0.5, 0.2392], ["C", 0.0, 0.8333, 0.2392], ["C", 0.0, 0.3333, 0.2392], ["H", 0.1667, 0.6667, 0.2632], ["H", 0.3333, 0.0, 0.2632], ["H", 0.1667, 0.1667, 0.2632], ["H", 0.3333, 0.5, 0.2632], ["H", 0.5, 0.8333, 0.2632], ["H", 0.5, 0.3333, 0.2632], ["H", 0.6667, 0.6667, 0.2632], ["H", 0.8333, 0.0, 0.2632], ["H", 0.6667, 0.1667, 0.2632], ["H", 0.8333, 0.5, 0.2632], ["H", 0.0, 0.8333, 0.2632], ["H", 0.0, 0.3333, 0.2632], ["O", 0.8558, 0.1731, 0.6483], ["Zr", 0.3423, 0.9511, 0.7449], ["O", 0.9234, 0.2941, 0.7112], ["B", 0.2343, 0.544, 0.663], ["N", 0.8403, 0.1242, 0.9624], ["N", 0.0614, 0.4954, 0.8216], ["Zr", 0.4948, 0.8434, 0.6835], ["B", 0.3999, 0.056, 0.9473], ["N", 0.9892, 0.1057, 0.7531], ["B", 0.7554, 0.4286, 0.6728], ["Zr", 0.8942, 0.1271, 0.688], ["N", 0.8013, 0.6096, 0.9593], ["B", 0.8885, 0.394, 0.9026], ["B", 0.2534, 0.0323, 0.8188], ["N", 0.3257, 0.691, 0.9613], ["O", 0.5392, 0.1445, 0.7331], ["O", 0.8133, 0.5895, 0.8522], ["B", 0.4275, 0.8362, 0.9463], ["Zr", 0.4122, 0.9041, 0.8109], ["Zr", 0.5102, 0.5179, 0.7294], ["N", 0.333, 0.1586, 0.6542], ["O", 0.4418, 0.8203, 0.7291], ["O", 0.4878, 0.8296, 0.9206], ["B", 0.1854, 0.6153, 0.9465], ["O", 0.996, 0.8507, 0.9096], ["B", 0.6394, 0.1534, 0.8607], ["O", 0.3419, 0.7512, 0.8417], ["N", 0.8323, 0.5041, 0.6967], ["O", 0.6629, 0.8365, 0.6496], ["Zr", 0.005, 0.0173, 0.8878], ["O", 0.4405, 0.3479, 0.8753], ["Zr", 0.1631, 0.9945, 0.6826], ["O", 0.3602, 0.1501, 0.9631], ["B", 0.3867, 0.3741, 0.7904], ["O", 0.756, 0.1399, 0.8594], ["O", 0.8208, 0.6609, 0.6477], ["O", 0.2035, 0.5932, 0.6891], ["O", 0.343, 0.6714, 0.6473], ["O", 0.9978, 0.5203, 0.6474], ["O", 0.9726, 0.4122, 0.8787], ["O", 0.3633, 0.5098, 0.9137], ["O", 0.1269, 0.1655, 0.6954], ["O", 0.9806, 0.8066, 0.6946], ["O", 0.2078, 0.1647, 0.9038], ["O", 0.8148, 0.3288, 0.8105], ["Zr", 0.3396, 0.3378, 0.9311], ["Zr", 0.2784, 0.3134, 0.8424], ["B", 0.6304, 0.142, 0.755], ["N", 0.3173, 0.7501, 0.7752], ["Zr", 0.1937, 0.5148, 0.7855], ["N", 0.7051, 0.8442, 0.9608], ["Zr", 0.3996, 0.1386, 0.8783], ["O", 0.0537, 0.5271, 0.9628], ["B", 0.9496, 0.6249, 0.7679], ["O", 0.6742, 0.3404, 0.9646], ["N", 0.4551, 0.9719, 0.9618], ["O", 0.4373, 0.6223, 0.7584], ["O", 0.5869, 0.4229, 0.9268], ["O", 0.0477, 0.162, 0.8533], ["O", 0.1503, 0.8233, 0.6495], ["N", 0.9072, 0.9213, 0.7911], ["B", 0.9162, 0.8832, 0.8194], ["Zr", 0.5541, 0.6811, 0.9277], ["O", 0.0643, 0.7201, 0.8623], ["O", 0.9813, 0.9822, 0.6513], ["Zr", 0.9565, 0.8964, 0.7421], ["O", 0.3033, 0.4139, 0.7155], ["N", 0.334, 0.9505, 0.6974], ["O", 0.4933, 0.4936, 0.6482], ["O", 0.8479, 0.4974, 0.9086], ["B", 0.8261, 0.2327, 0.7895], ["O", 0.8513, 0.2839, 0.9221], ["Zr", 0.3314, 0.3409, 0.6739], ["O", 0.7417, 0.6402, 0.7251], ["Zr", 0.0548, 0.6541, 0.6811], ["N", 0.9149, 0.588, 0.7953], ["N", 0.1785, 0.015, 0.7356], ["O", 0.4893, 0.5179, 0.9644], ["Zr", 0.6642, 0.4868, 0.8821], ["N", 0.2759, 0.974, 0.7948], ["O", 0.5544, 0.6852, 0.6974], ["B", 0.9143, 0.3157, 0.7409], ["N", 0.8867, 0.1524, 0.8004], ["O", 0.493, 0.3409, 0.7017], ["O", 0.0396, 0.4167, 0.7559], ["O", 0.6647, 0.6673, 0.8948], ["N", 0.8621, 0.0419, 0.9177], ["Zr", 0.1996, 0.2221, 0.7426], ["N", 0.1877, 0.4008, 0.652], ["B", 0.9262, 0.0648, 0.7826], ["Zr", 0.7621, 0.7587, 0.6788], ["O", 0.3811, 0.0478, 0.9177], ["O", 0.4969, 0.9945, 0.6489], ["O", 0.1337, 0.8201, 0.9641], ["O", 0.1595, 0.6426, 0.9178], ["O", 0.6303, 0.2631, 0.8759], ["O", 0.8384, 0.9293, 0.7076], ["B", 0.8433, 0.5958, 0.721], ["N", 0.2377, 0.3452, 0.7926], ["O", 0.6559, 0.038, 0.6935], ["O", 0.4631, 0.399, 0.8159], ["O", 0.5515, 0.0358, 0.7763], ["N", 0.974, 0.6668, 0.7391], ["B", 0.9407, 0.7192, 0.8533], ["N", 0.2507, 0.0922, 0.8447], ["O", 0.4307, 0.3562, 0.7622], ["N", 0.7825, 0.2368, 0.7584], ["O", 0.5041, 0.0537, 0.8488], ["N", 0.9377, 0.8533, 0.8472], ["N", 0.6731, 0.3282, 0.6528], ["B", 0.4069, 0.7315, 0.7536], ["Zr", 0.514, 0.1496, 0.6845], ["B", 0.8614, 0.1684, 0.9312], ["O", 0.192, 0.3165, 0.9626], ["B", 0.928, 0.4789, 0.8094], ["O", 0.2186, 0.4464, 0.8571], ["Zr", 0.9919, 0.6959, 0.9313], ["B", 0.7982, 0.9833, 0.9478], ["Zr", 0.9527, 0.2739, 0.8421], ["Zr", 0.1729, 0.61, 0.8649], ["B", 0.6911, 0.4613, 0.9494]]}, "definitions": "The barrier for holes is the channel's valence edge less the insulator's, and that for electrons is the insulator's conduction edge less the channel's. By our own rule, the glass's valence edge passes over one filled level for every 20 anions, which in oxides usually puts it 0.2 to 0.7 eV under the highest, and with nitrogen can put it further. Its conduction edge passes over up to as many empty levels that are spread over fewer than ten atoms.", "run_times": ["r²SCAN and HSE06 on the channel's crystal (8 atoms): 8 s on 16 vCPUs (Intel Xeon).", "melt, quench and vibrations of the glass with PET-MAD, 6 runs (116 atoms): 2,058 to 3,428 s each on 4 vCPUs (AMD EPYC).", "r²SCAN relaxation of the glass in the DFT code, 6 runs (116 atoms): 168 to 558 s each on 16 vCPUs (AMD EPYC, Intel Xeon).", "levels of the glass in the DFT code, once with HSE06 and twice with dielectric-dependent PBE0, 6 runs (116 atoms): 211 to 579 s each on 16 vCPUs (AMD EPYC, Intel Xeon).", "melt and quench of the insulator on the channel with PET-MAD, 10 runs (289 atoms): 886 to 1,670 s each on 16 vCPUs (AMD EPYC, Intel Xeon).", "r²SCAN relaxation of the stack in the DFT code, 10 runs (385 atoms): 208 to 680 s each on 16 vCPUs (AMD EPYC, Intel Xeon)."]}